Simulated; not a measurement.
{"step": "SiBrI* → SiBr* + I*", "face": "TiSi(210)", "about": "Part of a network of reactions for the thermal atomic layer deposition of TiSi on itself. The slab was cut from the crystal at rev-vdW-DF2's lattice (a = 6.520, b = 3.632, c = 4.994 Å), and is 8.2 Å thick, with its lowest 56% of atoms held and Si outermost. In rev-vdW-DF2 it had the lowest surface energy of 38 endings of 9 low-index faces that aren't polar, each in its smallest cell, at chemical potentials midway between those of the film's equilibria with its two neighbouring solids. In rev-vdW-DF2's tests of this slab with Cl, CO and an adatom, a finer k-mesh than the energies' moved an energy of adsorption by up to 0.005 eV (0.3%), a wider cell (where the site was the same) by 0.006 eV (0.4%), and more held layers by 0.03 eV (1.6%), where the percentages are of those energies' mean size.", "method": "Plane-wave PAW DFT in our DFT code. rev-vdW-DF2 made the structures and vibrations, from starts that learned potentials proposed, and r²SCAN+rVV10, optB88-vdW and RPBE are single points on those structures. optB88-vdW is close kin to rev-vdW-DF2, so their agreement shows little, and RPBE has no dispersion, so it binds large fragments too weakly. A star marks what is adsorbed. Each fragment is alone in its cell on a clean face, where a film that grows is crowded and rough. Energies are electronic, with no zero-point energy unless they say so. The slab is Ti32Si32, with its lowest 36 atoms held, in a cell of 0.97 nm² by 25 Å, with a dipole correction. Its k-mesh is 2×2 shifted for structures and 3×3 shifted for energies, which are extrapolated from a Gaussian smearing of 0.2 eV. Each energy had a search for lower electronic states. rev-vdW-DF2's also tested for a magnet, and the other methods have spin only where it found one. Wavenumbers are with the slab held still, so by the reduced mass the stretch of a bond to one of its atoms is too low, by up to about half where that atom is much the lighter. Reactants and products are each at their lowest found, and apart, from runs that aren't among those timed here. Atoms count as bonded within 1.22 times the sum of their covalent radii plus 0.1 Å, and hollows of different stacking aren't told apart.", "search": "The learned potential PET-MAD began 18 scans and 40 guesses with the bonds half made, and refined the lowest, which it also tried at 24 other places. Another learned potential climbed from 32 copies of the lowest tops. DFT tried 4 of the lowest paths, and a lower one may exist. Moves between sites and conformers are taken to be faster than the step. One calculator jumped between all these structures, which is the likely cause of any warning on its trajectory's energy.", "known_errors": ["Against 15 barriers of small molecules on Ru, Rh, Ir and NiAl, derived from measurements (three are those of functionals that match molecular beams, one of them RPBE), the mean absolute error was 0.41 eV (46% of the mean size) in rev-vdW-DF2, 0.50 (55%) in r²SCAN+rVV10, 0.35 (39%) in optB88-vdW and 0.16 (18%) in RPBE. On average rev-vdW-DF2 put the 7 from the gas 0.56 eV (77%) too low, the 5 splittings on the surface 0.29 eV (31%) too low and the 3 recombinations 0.28 eV (22%) too high. In rev-vdW-DF2, 29 differences between them of over 0.2 eV (0.87 on average) were 58% off, and 86% had the right sign. So rev-vdW-DF2 missed our pass mark (0.2 eV and 25%, with differences under 50% off and 85% right in sign). RPBE met it. Trends between faces are barely tested. No measured case had a halogen, a precursor or a large ligand, or was on Mo or a silicide.", "A random 162 steps were searched again on PET-MAD alone, about three times as hard and from another seed. In rev-vdW-DF2 its top was over 0.1 eV lower (about 14% of a typical barrier) in 24, and that much higher in 11. Only 10 of the lower ones were converged saddles that lead to the products, and those were at most 0.5 eV lower.", "As a test of the program alone, VASP made r²SCAN+rVV10 single points on the same structures for 1099 steps of smaller fragments without spin. Its barriers differed from our DFT code's by a mean 0.004 eV (0.6% of their mean size), and by at most 0.03."], "outcome": "The top is a saddle that was converged on DFT's forces, with a negative curvature along its mode. DFT relaxations from its two sides gave the structures before and after it. Those could stop at 0.05 eV/Å, so either may be a shelf and no true minimum.", "top_above_the_reactants_eV": {"rev-vdW-DF2": 0.13, "r²SCAN+rVV10": 0.18, "optB88-vdW": 0.1, "RPBE": 0.15, "range": "0.08 eV, 57% of their mean size (0.08 eV without RPBE)"}, "reaction_energy_eV": {"rev-vdW-DF2": 0.11, "r²SCAN+rVV10": 0.13, "optB88-vdW": 0.1, "RPBE": 0.15, "range": "0.05 eV, 41% of their mean size (0.03 eV without RPBE)", "signs": "agree"}, "rates": {"about": "By transition-state theory, at kT/h over the highest in free energy of the top and the two sides, with no tunnelling, diffusion or count of equivalent paths. Where two fragments meet, a constant is per site, and is to be multiplied by both coverages. The adsorbate's atoms vibrate harmonically on a rigid slab, with imaginary modes and those under 50 cm⁻¹ raised to that, which understates the entropy of what is loosely bound.", "°C": [200, 300, 400], "forward": {"rev-vdW-DF2_zero_point_change_to_the_top_eV": -0.01, "rev-vdW-DF2_prefactor_over_the_top_at_300_°C_per_s": "3.7e+12", "log10_rate_constant_per_s": {"rev-vdW-DF2": [11.2, 11.5, 11.6], "r²SCAN+rVV10": [10.7, 11.1, 11.3], "optB88-vdW": [11.6, 11.8, 11.9], "RPBE": [11.0, 11.3, 11.5], "range": [0.9, 0.7, 0.6], "range_without_RPBE": [0.9, 0.7, 0.6]}}, "backward": {"rev-vdW-DF2_zero_point_change_to_the_top_eV": -0.01, "rev-vdW-DF2_prefactor_over_the_top_at_300_°C_per_s": "3.7e+12", "log10_rate_constant_per_s": {"rev-vdW-DF2": [12.4, 12.5, 12.5], "r²SCAN+rVV10": [12.2, 12.2, 12.3], "optB88-vdW": [12.7, 12.7, 12.7], "RPBE": [12.6, 12.6, 12.6], "range": [0.5, 0.5, 0.4], "range_without_RPBE": [0.5, 0.5, 0.4]}}}, "in_rev-vdW-DF2": {"apart": {"SiBrI*": "Br to 1 Ti; Si to 1 Si and 2 Ti; I to 1 Ti", "I*": "I to 2 Ti", "SiBr*": "Si to 1 Si and 2 Ti; Br to 1 Ti"}, "along_the_path": {"before": {"eV_against_the_top_on_the_structures_mesh": -0.13, "parting_Si2–I3_Å": 2.67, "bonded": "Br to 1 Ti; Si to 1 Si and 1 Ti; I to 1 Ti"}, "top": {"eV_against_the_top_on_the_structures_mesh": 0.0, "parting_Si2–I3_Å": 3.37, "bonded": "Br to 1 Ti; Si to 1 Si and 2 Ti; I to 1 Ti"}, "after": {"eV_against_the_top_on_the_structures_mesh": -0.1, "parting_Si2–I3_Å": 4.43, "bonded": "Br to 1 Ti; Si to 1 Si and 2 Ti; I to 1 Ti"}}, "at_the_top": {"bonds_to_the_slab_Å": {"Br1–Ti(s)": [2.63], "Si2–Ti(s)": [2.48, 2.96], "Si2–Si(s)": [2.81], "I3–Ti(s)": [2.72]}, "own_bonds_Å": {"Br1–Si2": 2.38}, "bader_charge_e": -0.74, "bader_charges_e": {"Br1": -0.57, "Si2": 0.3, "I3": -0.47}, "work_function_eV": {"clean": 4.59, "with_it": 4.87}, "d_band_centre_of_the_bonded_atoms_when_clean_eV": 1.03, "largest_move_of_a_slab_atom_Å": 0.24, "wavenumbers_cm-1": "85i 31 38 55 85 114 116 177 326", "structure_Å": "Br1 0.00 0.00 2.32; Si2 2.16 -0.58 1.51; I3 2.06 -3.79 2.52; Ti(s) 0.03 0.46 -0.27; Ti(s) 2.92 -0.80 -0.85; Si(s) 2.22 1.80 0.02; Ti(s) 2.30 -3.95 -0.18"}}, "run_times": ["a search for a fragment's poses with the learned potential PET-MAD (67 atoms): 199 s on 16 vCPUs (AMD EPYC).", "a search for a step's saddles with the learned potential PET-MAD (67 atoms): 261 s on 16 vCPUs (AMD EPYC).", "rev-vdW-DF2 search for a saddle and its ends in our DFT code, with the learned potential PET-MAD choosing the steps, 2 runs (67 atoms): 256 to 590 s each on 16 vCPUs (Intel Xeon).", "rev-vdW-DF2 relaxation of a slab in our DFT code (64 atoms): 52 s on 16 vCPUs (Intel Xeon).", "rev-vdW-DF2 single point on a slab in our DFT code, with a search for lower electronic states, 3 runs (64 to 67 atoms): 60 to 227 s each on 16 vCPUs (AMD EPYC, Intel Xeon).", "r²SCAN+rVV10 single point on a slab in our DFT code, with a search for lower electronic states, 2 runs (64 to 67 atoms): 117 to 346 s each on 16 vCPUs (AMD EPYC, Intel Xeon).", "optB88-vdW single point on a slab in our DFT code, with a search for lower electronic states, 2 runs (64 to 67 atoms): 54 to 72 s each on 16 vCPUs (Intel Xeon).", "RPBE single point on a slab in our DFT code, with a search for lower electronic states, 2 runs (64 to 67 atoms): 32 s each on 16 vCPUs (AMD EPYC, Intel Xeon).", "searches for saddles and their ends with a learned potential, and not DFT (67 atoms): 15 s on one shared H100.", "rev-vdW-DF2 force constants of an adsorbate by finite differences in our DFT code (67 atoms): 182 s on 16 vCPUs (AMD EPYC)."]}